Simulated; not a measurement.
{"formula": "Na2In2SiS6", "space_group": "Cc", "property": "relaxed structure and ground state", "method": {"name": "rev-vdW-DF2", "program": "VASP 6.6.1", "in_general": "The crystal is relaxed with density functional theory in VASP, a plane-wave PAW code, using rev-vdW-DF2, a nonlocal van der Waals functional, with spin. DFT starts from a learned potential's guess (PET-MAD or PET-OMat) where that lies near the starting structure, and from the starting structure too where the guess goes far. A few collinear magnetic orders are tried wherever a moment survives, and the relaxation keeps the starting symmetry unless such an order lowers it. All this is at 0 K, for perfectly ordered crystals, without zero-point energy, spin–orbit coupling or a Hubbard U. VASP gives the energies, forces and stresses, and our own optimiser moves the atoms and the cell, with the stress corrected for the finite cutoff."}, "structure": {"cell": {"a": 12.071, "b": 7.796, "c": 12.282, "beta": 108.58}, "sites": [["Na", "4a", 0, 0.0736, 0], ["Na", "4a", 0.2175, 0.2998, 0.6756], ["In", "4a", 0.0388, 0.4132, 0.3146], ["In", "4a", 0.3528, 0.0568, 0.011], ["Si", "4a", 0.2931, 0.2221, 0.2561], ["S", "4a", 0.0196, 0.2771, 0.4884], ["S", "4a", 0.2165, 0.0047, 0.311], ["S", "4a", 0.2183, 0.2491, 0.074], ["S", "4a", 0.2533, 0.4471, 0.3393], ["S", "4a", 0.4152, 0.2062, 0.6288], ["S", "4a", 0.48, 0.2255, 0.303]], "relaxed_in": "rev-vdW-DF2", "starting_structure": "a measured one from the Crystallography Open Database", "before_relaxation": {"space_group": "Cc", "cell": {"a": 11.983, "b": 7.786, "c": 12.126, "beta": 108.15}, "sites": [["Na", "4a", 0, 0.0696, 0], ["Na", "4a", 0.2175, 0.3169, 0.661], ["In", "4a", 0.0348, 0.4168, 0.3085], ["In", "4a", 0.3516, 0.0585, 0.0054], ["Si", "4a", 0.2909, 0.22, 0.2539], ["S", "4a", 0.0159, 0.2791, 0.4813], ["S", "4a", 0.216, 0.0031, 0.3085], ["S", "4a", 0.2194, 0.2454, 0.0715], ["S", "4a", 0.2478, 0.4441, 0.3333], ["S", "4a", 0.4147, 0.1982, 0.623], ["S", "4a", 0.4765, 0.2237, 0.3024]]}}, "values": {"volume_Å3_per_atom": 24.9, "density_g_per_cm3": 3.01, "formation_energy_eV_per_atom": -0.88, "band_gap_eV": 2.17, "least_direct_gap_eV": 2.17, "magnetic_order": "none"}, "measured": ["Measured at an unlisted temperature: a = 11.983 Å, b = 7.786 Å, c = 12.126 Å and β = 108.15° (Yohannan and Vidyasagar, Journal of Solid State Chemistry, 2016; COD 1561502). The relaxed volume is 1.9% larger. In the measured cell, the relaxed fractional coordinates put every atom within 0.19 Å of its measured place."], "notes_on_the_results": {"notes": ["Relaxed Na₂In₂SiS₆: space group Cc, 22 atoms in the primitive cell, 24.90 Å³ per atom, 3.01 g/cm³", "Neighbours: Na1 has 5 S at 2.74 to 3.01 Å [distorted NaS₅ trigonal bipyramid]. Na2 has 4 S at 2.73 to 2.90 Å [NaS₄, with angles of 94 to 123°]. In1 and In2 have 4 S at 2.46 to 2.53 Å [InS₄ tetrahedron, angles 97 to 116°]. Si has 4 S (3 at 2.14 and 1 at 2.16 Å) [SiS₄ tetrahedron, angles 104 to 117°]. S1 and S5 have 2 In at 2.46 to 2.48 Å and 2 Na at 2.73 to 2.75 Å. S2, S3 and S6 have 1 Si at 2.14 Å, 1 In at 2.51 to 2.53 Å and 1 Na at 2.83 to 2.90 Å. S4 has 1 Si at 2.16 Å, 1 In at 2.52 Å and 2 Na at 2.75 and 3.01 Å. The shortest In–Si distance is 3.55 Å, Na–Si 3.60 Å, In–In 3.79 Å and Na–In 3.86 Å.", "DFT ends in this structure both from the starting structure and from a learned potential's guess.", "Formation energy: −0.880 eV per atom, from bcc Na (space group Im-3m), tetragonal In (space group I4/mmm), Si (space group Fd-3m) and orthorhombic S₈ (space group Fddd).", "Magnetism: no moments survive from a start with parallel spins.", "Band gap (rev-vdW-DF2): 2.17 eV, direct, at Γ."]}, "run_times": {"this_calculation": ["The learned potential PET-MAD, first guess at the structure, which DFT may not use (22 atoms): 13 s on 4 vCPUs (AMD EPYC).", "VASP, rev-vdW-DF2 single point, 3 runs (22 atoms): from 1.9 min (15 k-points, spin-polarised, light settings) to 2.4 min (48 k-points) on 32 vCPUs, summing to 6.2 min.", "The learned potential PET-OMat, finite-difference Hessian to precondition DFT's relaxation, 2 runs (22 atoms): 13 to 14 s each on 4 vCPUs (AMD EPYC).", "VASP, rev-vdW-DF2 relaxation, 2 runs (22 atoms): 4.1 min (9 k-points, 5 steps) and 4.1 min (15 k-points, 4 steps) on 32 vCPUs.", "VASP, rev-vdW-DF2 single point with band energies (22 atoms, 24 k-points, bands at 59 k-points): 6.0 min on 32 vCPUs (AMD EPYC).", "Together these used 11 vCPU-hours."]}}